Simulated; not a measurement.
{"defect": "a dangling bond on Si, backed by three Si", "passivant": "H", "place": "0.9 Å into the Si from interface 1, the upper (001) face of Si under Al₂O₃", "stack": "Al₂O₃ on Si(001)", "series": ["one dangling bond's passivants (at H108, a dangling bond on Si, backed by three Si) in a stack of Al₂O₃ on Si(001), by the passivant", "H on the dangling bonds in a stack of Al₂O₃ on Si(001)"], "model": "The clean cell has 255 atoms and is 10.9 × 10.9 Å in the plane. It repeats 17 Å of Si and 15 Å of amorphous Al₂O₃, with no vacuum. The cell is a periodic stack of 17 Å of Si(001), at its own r²SCAN lattice in the plane, and 15 Å of amorphous Al₂O₃, of about 3.2 g/cm³. The channel's two faces have 24 Si–O and 4 Si–H bonds, and 2 Si–Si between their own atoms. The film has just enough oxygen to close every shell. The learned potentials NEP89 and PET-MAD melted the film and cooled it over about 110 ps, with restraints that kept the faces' chosen bonds, the layers and a small dipole, and kept it from crystallising. It was chosen from several such quenches for a clean gap and a weak field in the channel, in r²SCAN. r²SCAN made and undid 12 defects in it, to let it settle, and relaxed its atoms and its period. A real interface has many local structures, and this is only one model. The disorder of so small a cell leaves a built-in field of about 0.7 V/nm in the film, in HSE06, which shifts its levels with depth.", "method": "Plane-wave PAW DFT in our DFT code, with waves that fade out about a cutoff of 510 eV and end at 561, the one k-point (¼, ¼, ¼) and 0.01 eV of Gaussian smearing. The meta-GGA r²SCAN and the screened hybrid HSE06 each relaxed all the atoms, at a fixed lattice. The learned potential PET-MAD, which knows no charge, relaxed 12 starts of the bare defect and 13 with the passivant, and proposed their forms. Rough neutral single points, and then the relaxed states' orbitals, suggested which charges could be stable with the Fermi level between about -1.6 and 2.7 eV on HSE06's scale below. No charge past ±4 was tried, nor past ±2 in a cell that differs from the clean one only by an O atom or an added H. r²SCAN relaxed the likeliest forms, and any that were built by rule, with the charge +1, 0 or −1 when bare and 0 with the passivant. In each charge that the passivated one held, it also relaxed any new form among the lowest two that another learned potential found from those forms and 32 or more distortions. HSE06 relaxed the lowest of them, and further starts. Each charge's lowest state was then solved again with a free spin and a search for lower electronic states. A charge counts only if it stays at the defect, and its periodic images are removed by this study's own solution of Komsa and Pasquarello's model for layered dielectrics. The single points are only of the charges that HSE06 holds. So small a cell can't show a shallow level. A layer's band edges are calculated apart, in the same functional on a k-mesh, and lined up by the potential at its inner atoms. They are the bulk material's, and lack a thin layer's confinement, though a monolayer's are those of the lone sheet. A crystal's have r²SCAN's shift from spin–orbit coupling, which nothing else has, and a glass's lie in the tails of its bands. No energy has vibrations or temperature.", "known_errors": "Against 10 measured activation energies of H₂'s reaction with dangling bonds and of the H's loss, with zero-point terms, HSE06 was 0.35 eV off on average (16% of their size). That missed our marks, but beat predicting no change between like cases. The others' mean misses were: HISS 0.36 eV (17%), r²SCAN 0.39 eV (18%). At the Si and Ge of a channel, its barriers counted from H₂ in the gas were on average 0.33 eV too low (21%), and its energies to free an H atom 0.48 eV too high (18%). Some of the measured barriers count from H₂ dissolved in the oxide, which could move that first error by 0.1 eV (6%) either way. Those are all in Si, SiGe, SiC or SiO₂, and no other material's, passivant's or step's energy was checked. r²SCAN's anharmonic X–H stretches were on average 2.6% from 12 measured ones, some of them on free surfaces. That failed our check, as it did no better between like cases than predicting no change. Against 10 measured levels of dangling bonds at Si and SiC under SiO₂, HSE06 was 0.58 eV off on average (28% of the gap). That failed our check, as it did no better between like cases than predicting no change. On Si its +1/0 levels were on average 0.31 eV too low (28%), and its 0/−1 levels 0.13 eV too high (12%). On SiC those of a C adatom over a second-layer C, which may not be the measured centre, were 2.01 eV too high (62%). Against 46 measured levels of main-group defects in bulk crystals, placed in the middle of such stacks' channels, HSE06 gave a value for 43, and was 0.13 eV off on average (7% of the gap). That missed our marks, but beat predicting no change between like cases. Against 24 measured levels of transition metals placed likewise, HSE06 was 0.18 eV off on average (13% of the gap). That passed our check. Against 9 measured levels in insulators, which are less surely assigned, HSE06 gave a value for 7, and was 0.54 eV off on average (8% of the insulator's calculated gap), mostly too low. That missed our marks, but beat predicting no change between like cases. Against 36 measured valence offsets at insulators, HSE06 was 0.73 eV off on average (36% of their size), mostly too low. That missed our marks, but beat predicting no change between like cases. HSE06's isotropic hyperfine couplings were a median of 22% from 9 measured ones. That missed our marks, but beat predicting no change between like cases. This stack's HSE06 barrier for holes from Si into amorphous Al₂O₃, as a mean over its interfaces, is 0.44 eV (14%) under the median of 4 laboratories' measurements, which span 0.8 eV. This stack's HSE06 barrier for electrons from the valence edge of Si into amorphous Al₂O₃, as a mean over its interfaces, is 0.74 eV (22%) under the median of 2 laboratories' measurements. A 4×4 k-mesh moved r²SCAN's formation energies of seven defects by up to 0.03 eV (about 1%) in a stack on Si that is 12 Å wide, and a Si vacancy's by 0.18 eV (about 5%) in one of 11 Å. The search for forms had one round unless the method says two, and it can miss a lower one, above all in a glass. After one round, a harder search put some charge over 0.1 eV lower in r²SCAN in 18 of 70 random defects, by 0.55 eV on average (19% of those formation energies) and up to 1.3. After two, a third round did so in 8 of 50 others, by 0.47 eV on average (23% of those formation energies) and up to 1.0. A state with fewer than two unpaired electrons had our DFT code's light search for lower electronic states, and its standard one lowered none of 180 such states. In 139 defects, VASP's r²SCAN levels on the same structures differed by 0.02 eV on average (0.8% of the first layer's HSE06 gap). In 73 cases drawn at random, a wider search from another seed found a passivated form over 0.1 eV lower in r²SCAN for 21, by up to 3.44 eV (74% of its binding energy). In 69 cases, VASP's r²SCAN binding energy on the same structures differed by 0.03 eV on average (0.5%).", "notes": ["The passivated site is the clean stack's own, which was built round this H.", "In each charge the search preferred forms in which the passivant stays as a cap on that atom. One with other bonds can be lower.", "The lone interstitial: In HSE06's charge +1 it brings the new bonds Si34–H256 and Si41–H256. In HSE06's charge −1 it brings the new bond Si37–H256.", "With the passivant: No other charge was run, as no form had an orbital at the defect that could take one in that range. This cell can't show a shallow level."], "conventions": "Edges, levels and orbitals count from each functional's own valence edge of Si, where that layer comes nearest to the bare defect, though a lone interstitial inside that layer counts from the edge at its own place. A built-in field makes that edge vary with depth, which moves any energy that changes the charge. A binding energy is what it takes to remove the passivant, and a reaction energy is negative where passivation gives energy off. An energy at an edge or at mid-gap has the Fermi level there in Si, and each defect in its lowest held charge. Atoms keep their numbers in the clean stack, added ones follow those, and z runs across the layers. Each near atom is at its periodic image nearest the defect, so a bond may cross the cell's edge. An IAO charge is an atom's charge in our DFT code's intrinsic atomic orbitals.", "band_edges_eV": {"HSE06": {"Si": {"valence": 0.0, "conduction": 1.13}, "amorphous Al₂O₃": {"valence": -2.19, "conduction": 3.25}}, "HISS": {"Si": {"valence": 0.0, "conduction": 1.41}, "amorphous Al₂O₃": {"valence": -2.62, "conduction": 3.89}}, "TASK": {"Si": {"valence": 0.0, "conduction": 1.0}, "amorphous Al₂O₃": {"valence": -1.85, "conduction": 4.27}}, "r²SCAN": {"Si": {"valence": 0.0, "conduction": 0.76}, "amorphous Al₂O₃": {"valence": -1.59, "conduction": 2.78}}, "G₀W₀ from HSE06, in the bulk crystal, on HSE06's scale, with no like correction to the defect's levels": {"known_error": "G₀W₀'s edges aren't shown to be better than the hybrids'. It has no vertex terms or vibrations, its gap of Si is 1.41 eV, or 26% over the 1.12 measured at room temperature, and a start from r²SCAN made seven crystals' gaps 6 to 15% narrower.", "Si": {"valence": -0.55, "conduction": 0.86}}}, "binding_energy_eV": {"against a free H atom": {"with both in charge 0": {"HSE06": 3.15, "HISS": 3.24, "r²SCAN": 3.16}, "at the valence edge": {"HSE06": 3.1, "HISS": 3.06, "r²SCAN": 3.16}, "at mid-gap": {"HSE06": 3.15, "HISS": 3.24, "r²SCAN": 3.16}, "at the conduction edge": {"HSE06": 2.62, "HISS": 2.7, "r²SCAN": 2.78}}, "against interstitial H, as found at one place 7.9 Å into the Si": {"at the valence edge, where HSE06 gives that the charge +1": {"HSE06": 1.73, "r²SCAN": 1.91}, "at mid-gap, where HSE06 gives that the charge +1": {"HSE06": 2.34, "r²SCAN": 2.29}, "at the conduction edge, where HSE06 gives that the charge −1": {"HSE06": 1.68, "r²SCAN": 1.88}}}, "reaction_energy_at_mid-gap_eV": {"exchanging atoms with H₂ molecules": {"HSE06": -0.89, "HISS": -0.98, "r²SCAN": -0.82}}, "effect on the gap of Si": {"bare, it has a deep level in the gap; with the passivant, it is neutral across the gap": ["HSE06", "HISS", "r²SCAN"]}, "lowest_held_charges_as_the_Fermi_level_rises_through_that_gap": {"bare": {"HSE06": ["+1", "0", "−1"], "HISS": ["+1", "0", "−1"], "TASK": ["0", "−1"], "r²SCAN": ["0", "−1"]}, "passivated": {"HSE06": ["0"], "HISS": ["0"], "r²SCAN": ["0"]}}, "charge_transition_levels_eV": {"bare": {"+1/0": {"HSE06": 0.05, "HISS": 0.17, "TASK": -0.16, "r²SCAN": -0.2}, "0/−1": {"HSE06": 0.59, "HISS": 0.87, "TASK": 0.46, "r²SCAN": 0.38}}, "passivated": "No deep level was found."}, "agreement_of_the_functionals": {"spread_of_the_binding_energy_at_mid-gap": "0.09 eV, or 3% of HSE06's binding energy", "all_give_the_reaction_with_the_elements_one_sign": true, "all_give_one_effect_on_the_gap": true}, "bare_at_mid-gap_in_HSE06": [{"charge": "0", "net_spin_moment_mu_B": 1, "atoms": [{"atom": "Si97", "bonds_angstrom": {"Si91": 2.3, "Si94": 2.311, "Si98": 2.374}, "bond_angles_degrees": [106.4, 109.3, 120.7], "iao_charge": -0.02, "iao_charge_in_the_clean_stack": 0.07}], "largest_move_of_a_host_atom_angstrom": {"within 5 Å": 0.16, "beyond": 0.05}, "hirshfeld_spins": {"Si97": 0.46}, "hyperfine_couplings_MHz": [{"atom": "Si97", "isotope": "Si-29", "isotropic": -177.2, "principal_values": [-306.4, -113.3, -111.9]}, {"atom": "O216", "isotope": "O-17", "isotropic": -36.9, "principal_values": [-51.9, -29.6, -29.2]}, {"atom": "Si98", "isotope": "Si-29", "isotropic": -29.4, "principal_values": [-39.1, -25.6, -23.6]}, {"atom": "Al127", "isotope": "Al-27", "isotropic": 11.4, "principal_values": [9.0, 9.0, 16.2]}], "localised_orbitals": [{"eV": -0.29, "spin": "up", "filling": 1.0, "share_on_the_near_atoms": 0.63, "largest_shares": {"Si97": 0.28}}, {"eV": 1.05, "spin": "down", "filling": 0.0, "share_on_the_near_atoms": 0.71, "largest_shares": {"Si97": 0.32, "Si98": 0.06}}], "included_correction_for_periodic_images_eV": 0.0}], "passivated_in_HSE06": [{"charge": "0", "net_spin_moment_mu_B": 0, "atoms": [{"atom": "Si97", "bonds_angstrom": {"H108": 1.491, "Si94": 2.309, "Si91": 2.313, "Si98": 2.387}, "bond_angles_degrees": [102.6, 106.0, 106.6, 106.7, 111.3, 121.8], "iao_charge": 0.07, "iao_charge_in_the_clean_stack": 0.07}, {"atom": "H108", "bonds_angstrom": {"Si97": 1.491}, "iao_charge": -0.06, "iao_charge_in_the_clean_stack": -0.06}], "distances_across_the_defect_angstrom": {"Si97–H108": 1.49}, "largest_move_of_a_host_atom_angstrom": {"within 5 Å": 0.0, "beyond": 0.0}, "included_correction_for_periodic_images_eV": 0.0, "near_atoms_angstrom": {"Si97": [0.16, 0.15, -0.71], "H108": [-0.16, -0.15, 0.71], "Al127": [1.3, 0.39, 2.17], "Si94": [-1.7, 1.2, -1.59], "Si98": [1.84, 1.83, -0.55], "Si91": [1.13, -1.68, -1.75], "O216": [1.17, -1.32, 2.18], "O109": [1.87, 1.9, 1.11], "O205": [0.03, 1.59, 2.58], "O245": [-2.42, 0.14, 2.49], "Al153": [0.75, 3.16, 2.14], "Al169": [-1.37, 1.13, 3.52], "O115": [-2.68, -2.59, 1.28], "Si81": [-0.36, 2.48, -3.05], "Si82": [2.55, -0.36, -3.05], "Al249": [-2.55, -1.72, 2.82], "Al214": [0.54, -2.57, 3.25], "O139": [-1.04, -1.73, 3.7], "Si73": [1.09, 1.06, -4.3]}}], "hydrogen's_vibrations_in_r²SCAN": {"charge": "0", "stretches_with_only_that_bond's_atoms_moving_per_cm": [{"bond": "Si97–H108", "length_angstrom": 1.49, "with_H": {"harmonic": 2178, "anharmonic_fundamental": 2113}, "with_D": {"harmonic": 1567, "anharmonic_fundamental": 1534}}], "harmonic_modes_of_its_H_with_all_other_atoms_held_per_cm": [623, 730, 2148], "their_zero_point_energy_eV": {"H": 0.217, "D": 0.154}}, "higher_forms_with_the_passivant": {"charge 0": {"r²SCAN": [{"eV_higher": 0.29, "net_spin_moment_mu_B": 0, "new_bonds_angstrom": {"Al127–O164": 1.93}, "broken_bonds_angstrom": {"O109–Al127": 3.1}}]}}, "run_times": ["r²SCAN relaxation in our DFT code, 43 runs (254 to 256 atoms): 61 to 493 s each on 16 vCPUs (AMD EPYC, Intel Xeon).", "search of the defect's forms with the learned potential PET-MAD, 4 runs (254 to 256 atoms): 288 to 423 s each on 16 vCPUs (AMD EPYC, Intel Xeon).", "r²SCAN single point with a search for lower states in our DFT code, 8 runs (254 to 256 atoms): 112 to 473 s each on 16 vCPUs (AMD EPYC, Intel Xeon).", "r²SCAN rough single points on the proposed forms in our DFT code, 5 runs (254 to 256 atoms): 82 to 124 s each on 16 vCPUs (AMD EPYC, Intel Xeon).", "HSE06 relaxation in our DFT code, 2 runs (255 atoms): 289 to 597 s each on 16 vCPUs (AMD EPYC, Intel Xeon).", "HSE06 single point with a search for lower states in our DFT code, 2 runs (255 atoms): 433 to 673 s each on 32 vCPUs (AMD EPYC).", "HSE06 relaxation in our DFT code, 6 runs (254 to 256 atoms): 13 to 37 s each on one H200.", "HSE06 single point with a search for lower states in our DFT code, 5 runs (254 to 256 atoms): 31 to 35 s each on one H200.", "HISS single point with a search for lower states in our DFT code, 3 runs (254 atoms): 47 to 60 s each on one H200.", "HISS single point with a search for lower states in our DFT code, 2 runs (255 atoms): 512 to 781 s each on 32 vCPUs (AMD EPYC, Intel Xeon).", "TASK single point with a search for lower states in our DFT code, 4 runs (254 to 255 atoms): 87 to 494 s each on 16 vCPUs (AMD EPYC, Intel Xeon).", "relaxations with a learned potential, and not DFT, 7 runs (255 to 256 atoms): 3 to 14 s each on one shared H100.", "r²SCAN displacements of hydrogen in our DFT code (255 atoms): 835 s on 16 vCPUs (Intel Xeon).", "HSE06 relaxation in our DFT code, 3 runs (256 atoms): 16 to 25 s each on one H100.", "HSE06 single point with a search for lower states in our DFT code (256 atoms): 40 s on one H100."]}